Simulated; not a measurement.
{"formula": "La2Te4SO14", "space_group": "P-1", "property": "refractive index and optical absorption", "method": {"name": "r²SCAN by independent particles, moved to HSE06's gap, without excitons, local fields, phonons or spin–orbit coupling", "program": "dft", "known_error": "In our tests on 54 crystals with direct gaps over 1.2 eV, it missed the refractive index measured below the gap by 3% on average, while Abbe numbers were about a quarter too high, and absorption near the edge was often only half the measured."}, "notes": ["Coordinates of k are in the reciprocal axes of the conventional cell.", "The remaining notes are on the crystal's structure and ground state.", "The gap in r²SCAN is typically 20 to 30% too narrow, by our tests."], "caution": "Some of these results are doubtful; see the notes after them.", "structure": {"cell": {"a": 7.059, "b": 9.604, "c": 10.232, "alpha": 89.78, "beta": 72.3, "gamma": 86.13}, "sites": [["La", "2i", 0.1376, 0.205, 0.4166], ["La", "2i", 0.2804, 0.9616, 0.7168], ["Te", "2i", 0.1324, 0.2468, 0.0397], ["Te", "2i", 0.2465, 0.8869, 0.2171], ["Te", "2i", 0.4273, 0.6443, 0.8706], ["Te", "2i", 0.4481, 0.6944, 0.4503], ["S", "2i", 0.0286, 0.4554, 0.7271], ["O", "2i", 0.0079, 0.9147, 0.3625], ["O", "2i", 0.0811, 0.6408, 0.1698], ["O", "2i", 0.0806, 0.1219, 0.1872], ["O", "2i", 0.0828, 0.3949, 0.5861], ["O", "2i", 0.1017, 0.4139, 0.2686], ["O", "2i", 0.2005, 0.1139, 0.9017], ["O", "2i", 0.2138, 0.7844, 0.5624], ["O", "2i", 0.2156, 0.7806, 0.9088], ["O", "2i", 0.2143, 0.4891, 0.7552], ["O", "2i", 0.3804, 0.726, 0.2835], ["O", "2i", 0.378, 0.0117, 0.2928], ["O", "2i", 0.3973, 0.1553, 0.5499], ["O", "2i", 0.4211, 0.2467, 0.0445], ["O", "2i", 0.4705, 0.2961, 0.3097]], "relaxed_in": "r²SCAN", "starting_structure": "a guess, made by putting other elements into another crystal's structure, and relaxing or resizing it with learned potentials"}, "values": {"refractive_index_at_long_wavelengths": 1.95, "electronic_permittivity": 3.79, "refractive_index_at_589_nm": 1.99, "refractive_index_at_589_nm_by_polarisation": {"at 16° from b": 1.93, "at 36° from c": 1.99, "at 14° from a": 2.05}, "birefringence_at_long_wavelengths": 0.104, "birefringence_at_589_nm": 0.115, "abbe_number": 30, "onset_of_direct_absorption_at_1_per_μm_eV": 4.86, "onset_above_band_gap_eV": 0.1, "onset_of_direct_absorption_at_10_per_μm_eV": 5.1, "direct_absorption_at_589_nm_per_μm": 0, "efficiency_of_an_ideal_solar_cell_0.5_μm_thick_by_direct_absorption_percent": 0.0}, "ground_state": {"method": "r²SCAN", "program": "dft", "energy_above_hull_meV_per_atom": 0, "magnetic_order": "none"}, "notes_on_the_results": {"notes": ["Every transition is moved up by 0.85 eV, which makes the least direct gap 4.83 eV, as in HSE06. The band gap in HSE06 is 4.76 eV, and without phonons nothing is absorbed between the two.", "The transition across r²SCAN's least direct gap, at the zone-boundary point k = (0.5, 0.5, 0.5), is weak: its Kane energy 2|p|²/m is 0.97 eV, as a mean over polarisations. The first transition at that point whose mean Kane energy is 1 eV or more lies 0.53 eV higher.", "Some polarisation reaches 1 per μm at 4.83 eV, and at 5.04 eV all of them do, a spread of 0.21 eV. The first polarisation lies at 21° from a and the last at 40° from c, 85° apart.", "Up to 12 eV, the mean ε₂, smoothed by 0.1 eV, has peaks of 4.2 at 7.4 eV and 3.9 at 9.3 eV.", "Local fields, which are strong in a molecule or a molecular ion, would lower the index most along its bonds, and can halve the birefringence. If p, d or f levels of Te form a band edge, spin–orbit coupling mixes them, which can brighten a weak or forbidden transition, though not one that parity forbids, and can shrink the spread between polarisations. r²SCAN misplaces the f levels of La, so the transitions from or to them are unreliable.", "Spin–orbit coupling, which is left out, narrows the least direct gap by 0.07 eV, and may move the onsets by as much.", "The onsets share the error of HSE06's gap. In our tests on crystals other than halides to which it gave 4 to 6 eV, HSE06 missed 14 measured band gaps by 0.4 eV on average, nearly always too narrow, and 28 edges of absorption by as much, either way."]}, "run_times": {"this_property": ["HSE06 single point with band energies (42 atoms, 12 k-points, bands at 8 k-points): 50 s on 32 vCPUs (AMD EPYC).", "r²SCAN single point with independent-particle optics (42 atoms, 32 k-points, 360 bands, k·p interpolation between the k-points): 1.7 min on 16 vCPUs (AMD EPYC).", "r²SCAN single point with independent-particle optics (42 atoms, 32 k-points, 1 k-point for the optics, 124 empty bands): 57 s on 16 vCPUs (AMD EPYC).", "Together these used 69 vCPU-minutes."]}}